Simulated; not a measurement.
{"formula": "Fe2B", "space_group": "I4/mcm", "property": "dilute substitutional solute", "of": {"solute": "Cu"}, "method": {"name": "r²SCAN supercell, relaxed in a fixed cell and corrected for its strain", "program": "dft", "known_error": "In pure non-magnetic metals, plain r²SCAN missed 22 measured heats of solution by 0.13 eV on average and up to 0.5, 32 changes of volume by 0.6 Å³ and up to 3.8, with transition metals' the worst, and 18 bindings with a vacancy by 0.07 eV and up to 0.2, and all three heats at saturation were 0.3 to 0.7 eV too high; no compound was checked; no magnet was checked in this functional."}, "notes": ["One atom of Cu took the place of one of Fe or B in a ferromagnetic supercell of 96 atoms that repeats every 10.2 Å, and the atoms were relaxed in the fixed cell. Each of two unlike sites was calculated.", "No site between the atoms was calculated. Each relaxation kept its starting symmetry, so a lower form with less would have been missed. Zero-point motion and the entropy of vibrations are left out.", "The remaining notes are on the crystal's structure and ground state.", "r²SCAN can give a metal moments that are too large, or that the real one lacks, and can choose the wrong order."], "caution": "The crystal's structure or ground state is in some doubt; see the notes after the results.", "values": {"replaces": "Fe", "heat_of_solution_from_its_element_eV": 0.69, "chemical_potential_of_the_replaced_atom_for_that_heat_from_its_element_eV": -0.19, "heat_of_solution_at_saturation_eV": 0.69, "change_of_volume_Å3_per_solute_atom": 0.1}, "structure": {"cell": {"a": 5.09, "c": 4.238}, "sites": [["Fe", "8h", 0.1675, 0.6675, 0], ["B", "4a", 0, 0, 0.25]], "relaxed_in": "r²SCAN", "starting_structure": "a measured one from the Crystallography Open Database"}, "ground_state": {"method": "r²SCAN", "program": "dft", "energy_above_hull_meV_per_atom": 0, "magnetic_order": "ferromagnetic"}, "notes_on_the_results": {"notes": ["Its heat of solution on Fe is 0.69 eV, counted from fcc Cu (space group Fm-3m). That is for the growth of the host that favours the solute most, with a chemical potential, counted from the element at 0 K, of −0.19 eV for Fe, in equilibrium with solid Fe₃B₂ from OQMD. It would be 1.77 eV on B, in the growth that favours each. None of the compounds of Cu that were calculated would form first in that growth, so the heat at saturation is the same. The higher that is, the less dissolves.", "Relaxing moves the nearest atoms: 4 B by 0.06 Å outwards on average; 3 Fe by 0.01 Å outwards on average. By the cell's stress and the host's bulk modulus, each atom of Cu would hardly change the crystal's volume, by 0.1 Å³. The Cu has next to no moment. It changes the crystal's net moment by −2.60 μB.", "The remaining notes are on the crystal's structure and ground state.", "Learned potentials relaxed some other structures of this formula and put them higher, and DFT didn't calculate them, so one may still be lower."]}, "run_times": {"this_property": ["Choice of a supercell: 2 s on 16 vCPUs (Intel Xeon).", "r²SCAN single point, 9 runs (spin-polarised): from 48 s (6 atoms, 3,200 k-points) to 11 min (96 atoms, 200 k-points) on 16 vCPUs, summing to 27 min.", "r²SCAN relaxation in a fixed cell, 4 runs (96 atoms, 16 k-points, spin-polarised): from 98 s (5 steps) to 2.2 min (4 steps) on 16 vCPUs (AMD EPYC), summing to 7.7 min.", "Together these used 9.3 vCPU-hours.", "Its runs, timed or not, include those on the perfect crystal, but not any shared ones behind its elements' energies and its competing phases."]}}